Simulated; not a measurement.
{"formula": "Pr6Fe13Sn", "space_group": "I4/mcm", "property": "magnetic ground state among collinear orders", "method": {"name": "r²SCAN", "program": "our DFT code", "known_error": "On metals of V to Ni other than oxides and halides in our tests, it told rightly whether a magnet has a net moment or is an antiferromagnet in 82 of 96, made strong magnets' net moments 14% too large on average, and gave moments to 13 of 22 that have no magnetic order. Its competing phases and elements may have used any of our builds. Put on one zero, their energies agreed within 0.13 meV per atom in nine of ten, but about one magnetic run in fifty ended in another state."}, "notes": ["The moments are spins alone, and a site's is that within a sphere whose radius is about 0.4 of its atom's shortest bond.", "A label such as Pr1 counts that element's sites, in the structure's order.", "Pr is calculated as trivalent, with its 4f electrons held in the core, so their moment and levels are left out. Its PAW file is pslibrary's, regenerated with an added f projector that was set by agreement with VASP.", "r²SCAN puts the magnetic metals Cr, Fe and Co too low in energy beside many of their compounds, so one that has been made can seem unstable, most of all where that element is among its competing phases.", "Plain r²SCAN's moments in the antiferromagnetic metals that we tested were about right where the measured ones are large, but 1 to 2 μB too high where those are about 2 μB or less. Plain r²SCAN also gives moments, small or large, to many metals that have no magnetic order.", "It has no run with spin–orbit coupling, since our DFT code can't add it with our PAW files that hold 4f electrons in the core, and we run VASP with it for magnetic cells of at most 48 atoms, where this one has 80."], "caution": "Some of these results are doubtful; see the notes after them.", "structure": {"cell": {"a": 8.152, "c": 23.843}, "sites": [["Pr", "8f", 0, 0, 0.1057], ["Pr", "16l", 0.1638, 0.6638, 0.1867], ["Fe", "4d", 0, 0.5, 0], ["Fe", "16k", 0.0672, 0.2091, 0], ["Fe", "16l", 0.1118, 0.6118, 0.4086], ["Fe", "16l", 0.1783, 0.6783, 0.0572], ["Sn", "4a", 0, 0, 0.25]], "relaxed_in": "r²SCAN", "starting_structure": "a calculated one from the Materials Project"}, "values": {"magnetic_order_without_4f_moments": "antiferromagnetic", "kind_of_order_is_decided_in_this_method": true, "net_moment_without_4f_moments_μB_per_formula_unit": 0.0, "site_moments_without_4f_moments_μB": {"Pr1": [0.37, -0.37], "Pr2": [0.32, -0.32], "Fe1": [2.51, -2.51], "Fe2": [2.77, -2.77], "Fe3": [2.91, -2.91], "Fe4": [2.75, -2.75]}, "list_of_orders": [{"order": "the ground state's order (spins opposed in none of the Fe1–Fe2 pairs at 2.43 Å, none of the Fe2–Fe4 pairs at 2.49 Å, none of the Fe1–Fe3 pairs at 2.53 Å and all of the Fe3–Fe3 pairs at 7.86 Å)", "energy_meV_per_magnetic_atom": -6.0}, {"order": "parallel spins", "energy_meV_per_magnetic_atom": 0}, {"order": "spins opposed in none of the Fe1–Fe2 pairs at 2.43 Å, all of the Fe2–Fe4 pairs at 2.49 Å, none of the Fe1–Fe3 pairs at 2.53 Å and none of the Fe3–Fe3 pairs at 7.86 Å", "energy_meV_per_magnetic_atom": 167}, {"order": "spins opposed in all of the Fe1–Fe2 pairs at 2.43 Å, none of the Fe2–Fe4 pairs at 2.49 Å, none of the Fe1–Fe3 pairs at 2.53 Å and none of the Fe3–Fe3 pairs at 7.86 Å", "energy_meV_per_magnetic_atom": 247}]}, "ground_state": {"method": "r²SCAN", "program": "our DFT code", "energy_above_hull_meV_per_atom": 25}, "notes_on_the_results": {"notes": ["By their coarse meshes of k-points, the list's energies can be several meV off.", "Spins are parallel out to 7.63 Å, and opposed in all of the Fe3–Fe3 pairs at 7.78 Å and in none of the Fe2–Fe2 pairs at 7.84 Å.", "This is the lowest state found from 33 collinear starts. The list's distances and energies, per Fe, are from rougher runs with fewer k-points, on the structure relaxed from parallel spins. With the two compared states relaxed and with the full k-points, this state lies 6.4 meV per Fe below parallel spins. The list leaves out further states, from +170 up."]}}